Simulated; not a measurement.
{"formula": "AgAuTe2S2", "space_group": "P2/c", "property": "Bader charges", "method": {"name": "r²SCAN+rVV10, with Bader's analysis of the density", "program": "our DFT code", "known_error": "In our tests on over 100 crystals, our DFT code's and VASP's mean charges of an element differed by 0.01 e in the median, and by about 0.3 e at most, in perchlorates, where our DFT code's match a calculation with all the electrons."}, "notes": ["A Bader charge is not an oxidation state: in a salt it's usually smaller, and in an alloy it also counts how the atoms share the space.", "Our own script averages the atoms' charges, and gives any maximum of the density on a bond between two like atoms of a non-metal or metalloid to those atoms.", "Electrons between the atoms, as in an electride, count as an atom's unless the density has a maximum there.", "The values leave out spin–orbit coupling.", "The remaining notes are on the crystal's structure and ground state.", "r²SCAN+rVV10 puts Cu's and Ag's filled d levels too high, so such a compound's gap is typically 0.6 to 1.1 eV too narrow, and can close."], "values": {"mean_charges_e": {"Ag": 0.3, "Au": 0.03, "Te": 0.34, "S": -0.51}, "mean_basin_volumes_Å3": {"Ag": 21.0, "Au": 21.8, "Te": 28.2, "S": 23.4}}, "structure": {"cell": {"a": 8.526, "b": 4.261, "c": 9.468, "beta": 121.79}, "sites": [["Ag", "2e", 0, 0.0339, 0.25], ["Au", "2b", 0.5, 0.5, 0], ["Te", "4g", 0.2959, 0.0977, 0.0583], ["S", "4g", 0.2274, 0.4349, 0.2292]], "relaxed_in": "r²SCAN+rVV10", "starting_structure": "a calculated one from the Open Quantum Materials Database"}, "ground_state": {"method": "r²SCAN+rVV10", "program": "our DFT code", "energy_above_hull_meV_per_atom": 64, "magnetic_order": "none"}, "run_times": {"this_property": ["Our DFT code, r²SCAN+rVV10 single point with Bader charges (12 atoms, 324 k-points): 16 s on 16 vCPUs (AMD EPYC)."]}}